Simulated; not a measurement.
{"series": "A molecule parts over two of the surface's atoms (the etchant: HF; the surface: AlN(0001), with NH₂ on three in four of the top Al atoms and NH₃ on the rest; the atoms to which its halves are drawn: Al and NH₂)", "what_changes": "the proton's relay", "about": "These values are gathered from the members' own records, and the series may have further members that aren't given here. A pair of members is compared in the methods that have both. The methods disagree on it if two put it in opposite orders, each by more than any stated margin, and it's otherwise too close to tell if one is within that margin. Signs are counted likewise. A percentage is null where the mean size is within the margin. Agreement between methods doesn't show that they're right.", "quantities": [{"quantity": "the barrier from the lowest earlier minimum on the surface to the saddle, in eV", "methods_and_checks": ["Plane-wave PAW DFT on slabs in VASP 6.6.1, with no zero-point terms. A learned potential proposed the structures, r²SCAN+rVV10 converged them, and any other method is a single point on those. This sort of step hasn't been checked against measurements. Where 17 saddles from the same search were set against experiments, mostly for small molecules on silicon and metals, r²SCAN+rVV10's energy from the gas was off by 0.38 eV on average (70% of their mean size), and too low in 16. These checks, and any counts of repeated searches, are from calculations in our DFT code, another code. The quickest 26 of 28 steps that were searched afresh in both codes had the same sort of outcome, though in one a search found only a part of the path. Their r²SCAN+rVV10 barriers and other energies differed by a mean 0.018 eV (under 2%), and by at most 0.05 eV but for two reaction energies (0.13 and 0.28 eV), whose searches probably found different products. The other 2 weren't compared. RPBE has no dispersion term, so can put a state that dispersion binds, as it does a large adsorbed molecule, far too high. The methods' agreement is therefore also counted without it."], "members": [{"member": "HF", "note": "Only a later part of the step has a saddle."}, {"member": "H₂O", "note": "Its own record lists a doubt.", "r²SCAN+rVV10": 1.57, "HSE06-D3(BJ)": 1.61, "rev-vdW-DF2": 1.61, "RPBE": 1.93}, {"member": "NH₃", "note": "Its own record lists a doubt.", "r²SCAN+rVV10": 1.44, "HSE06-D3(BJ)": 1.49, "rev-vdW-DF2": 1.47, "RPBE": 1.93}, {"member": "none", "note": "Its own record lists a doubt. Its path starts with one bond already parted, for which no saddle was located.", "r²SCAN+rVV10": 1.61, "HSE06-D3(BJ)": 1.62, "rev-vdW-DF2": 1.66, "RPBE": 2.0}], "agreement": {"margin": 0.03, "all methods but RPBE": {"on_each_member's_sign": {"agree": 3, "disagree": 0}, "on_each_pair's_order": {"agree": 2, "disagree": 0, "too_close_to_tell": 1}}, "all methods": {"on_each_member's_sign": {"agree": 3, "disagree": 0}, "on_each_pair's_order": {"agree": 1, "disagree": 0, "too_close_to_tell": 2}}, "HSE06-D3(BJ) against r²SCAN+rVV10": {"on_each_member's_sign": {"agree": 3, "disagree": 0}, "on_each_pair's_order": {"agree": 2, "disagree": 0, "too_close_to_tell": 1}, "mean_difference": 0.0333, "mean_absolute_difference_as_percent_of_the_mean_size": 2.2, "mean_absolute_difference_in_changes_between_members_as_percent_of_their_mean_size": 23.5}, "rev-vdW-DF2 against r²SCAN+rVV10": {"on_each_member's_sign": {"agree": 3, "disagree": 0}, "on_each_pair's_order": {"agree": 3, "disagree": 0}, "mean_difference": 0.04, "mean_absolute_difference_as_percent_of_the_mean_size": 2.6, "mean_absolute_difference_in_changes_between_members_as_percent_of_their_mean_size": 11.8}, "RPBE against r²SCAN+rVV10": {"on_each_member's_sign": {"agree": 3, "disagree": 0}, "on_each_pair's_order": {"agree": 2, "disagree": 0, "too_close_to_tell": 1}, "mean_difference": 0.413, "mean_absolute_difference_as_percent_of_the_mean_size": 26.8, "mean_absolute_difference_in_changes_between_members_as_percent_of_their_mean_size": 76.5}}}, {"quantity": "the largest rise on the whole way from the reactants to the products, any desorption included, in eV", "methods_and_checks": ["Plane-wave PAW DFT on slabs in VASP 6.6.1, with no zero-point terms. A learned potential proposed the structures, r²SCAN+rVV10 converged them, and any other method is a single point on those. This sort of step hasn't been checked against measurements. Where 17 saddles from the same search were set against experiments, mostly for small molecules on silicon and metals, r²SCAN+rVV10's energy from the gas was off by 0.38 eV on average (70% of their mean size), and too low in 16. These checks, and any counts of repeated searches, are from calculations in our DFT code, another code. The quickest 26 of 28 steps that were searched afresh in both codes had the same sort of outcome, though in one a search found only a part of the path. Their r²SCAN+rVV10 barriers and other energies differed by a mean 0.018 eV (under 2%), and by at most 0.05 eV but for two reaction energies (0.13 and 0.28 eV), whose searches probably found different products. The other 2 weren't compared. RPBE has no dispersion term, so can put a state that dispersion binds, as it does a large adsorbed molecule, far too high. The methods' agreement is therefore also counted without it."], "members": [{"member": "HF", "note": "Only a later part of the step has a saddle."}, {"member": "H₂O", "note": "Its own record lists a doubt.", "r²SCAN+rVV10": 1.57, "HSE06-D3(BJ)": 1.61, "rev-vdW-DF2": 1.61, "RPBE": 1.97}, {"member": "NH₃", "note": "Its own record lists a doubt.", "r²SCAN+rVV10": 1.44, "HSE06-D3(BJ)": 1.49, "rev-vdW-DF2": 1.47, "RPBE": 1.93}, {"member": "none", "note": "Its own record lists a doubt. Its path starts with one bond already parted, for which no saddle was located.", "r²SCAN+rVV10": 1.61, "HSE06-D3(BJ)": 1.62, "rev-vdW-DF2": 1.66, "RPBE": 2.0}], "agreement": {"margin": 0.03, "all methods but RPBE": {"on_each_member's_sign": {"agree": 3, "disagree": 0}, "on_each_pair's_order": {"agree": 2, "disagree": 0, "too_close_to_tell": 1}}, "all methods": {"on_each_member's_sign": {"agree": 3, "disagree": 0}, "on_each_pair's_order": {"agree": 2, "disagree": 0, "too_close_to_tell": 1}}, "HSE06-D3(BJ) against r²SCAN+rVV10": {"on_each_member's_sign": {"agree": 3, "disagree": 0}, "on_each_pair's_order": {"agree": 2, "disagree": 0, "too_close_to_tell": 1}, "mean_difference": 0.0333, "mean_absolute_difference_as_percent_of_the_mean_size": 2.2, "mean_absolute_difference_in_changes_between_members_as_percent_of_their_mean_size": 23.5}, "rev-vdW-DF2 against r²SCAN+rVV10": {"on_each_member's_sign": {"agree": 3, "disagree": 0}, "on_each_pair's_order": {"agree": 3, "disagree": 0}, "mean_difference": 0.04, "mean_absolute_difference_as_percent_of_the_mean_size": 2.6, "mean_absolute_difference_in_changes_between_members_as_percent_of_their_mean_size": 11.8}, "RPBE against r²SCAN+rVV10": {"on_each_member's_sign": {"agree": 3, "disagree": 0}, "on_each_pair's_order": {"agree": 2, "disagree": 0, "too_close_to_tell": 1}, "mean_difference": 0.427, "mean_absolute_difference_as_percent_of_the_mean_size": 27.7, "mean_absolute_difference_in_changes_between_members_as_percent_of_their_mean_size": 58.8}}}, {"quantity": "the saddle's energy from the gas, in eV", "methods_and_checks": ["Plane-wave PAW DFT on slabs in VASP 6.6.1, with no zero-point terms. A learned potential proposed the structures, r²SCAN+rVV10 converged them, and any other method is a single point on those. This sort of step hasn't been checked against measurements. Where 17 saddles from the same search were set against experiments, mostly for small molecules on silicon and metals, r²SCAN+rVV10's energy from the gas was off by 0.38 eV on average (70% of their mean size), and too low in 16. These checks, and any counts of repeated searches, are from calculations in our DFT code, another code. The quickest 26 of 28 steps that were searched afresh in both codes had the same sort of outcome, though in one a search found only a part of the path. Their r²SCAN+rVV10 barriers and other energies differed by a mean 0.018 eV (under 2%), and by at most 0.05 eV but for two reaction energies (0.13 and 0.28 eV), whose searches probably found different products. The other 2 weren't compared. RPBE has no dispersion term, so can put a state that dispersion binds, as it does a large adsorbed molecule, far too high. The methods' agreement is therefore also counted without it."], "members": [{"member": "HF", "note": "Only a later part of the step has a saddle."}, {"member": "H₂O", "note": "Its own record lists a doubt.", "r²SCAN+rVV10": 0.2, "HSE06-D3(BJ)": 0.39, "rev-vdW-DF2": 0.35, "RPBE": 1.3}, {"member": "NH₃", "note": "Its own record lists a doubt.", "r²SCAN+rVV10": 0.29, "HSE06-D3(BJ)": 0.44, "rev-vdW-DF2": 0.4, "RPBE": 1.38}, {"member": "none", "note": "Its own record lists a doubt. Its path starts with one bond already parted, for which no saddle was located.", "r²SCAN+rVV10": 0.71, "HSE06-D3(BJ)": 0.79, "rev-vdW-DF2": 0.82, "RPBE": 1.5}], "agreement": {"margin": 0.03, "all methods but RPBE": {"on_each_member's_sign": {"agree": 3, "disagree": 0}, "on_each_pair's_order": {"agree": 3, "disagree": 0}}, "all methods": {"on_each_member's_sign": {"agree": 3, "disagree": 0}, "on_each_pair's_order": {"agree": 3, "disagree": 0}}, "HSE06-D3(BJ) against r²SCAN+rVV10": {"on_each_member's_sign": {"agree": 3, "disagree": 0}, "on_each_pair's_order": {"agree": 3, "disagree": 0}, "mean_difference": 0.14, "mean_absolute_difference_as_percent_of_the_mean_size": 35.0, "mean_absolute_difference_in_changes_between_members_as_percent_of_their_mean_size": 21.6}, "rev-vdW-DF2 against r²SCAN+rVV10": {"on_each_member's_sign": {"agree": 3, "disagree": 0}, "on_each_pair's_order": {"agree": 3, "disagree": 0}, "mean_difference": 0.123, "mean_absolute_difference_as_percent_of_the_mean_size": 30.8, "mean_absolute_difference_in_changes_between_members_as_percent_of_their_mean_size": 7.8}, "RPBE against r²SCAN+rVV10": {"on_each_member's_sign": {"agree": 3, "disagree": 0}, "on_each_pair's_order": {"agree": 3, "disagree": 0}, "mean_difference": 0.993, "mean_absolute_difference_as_percent_of_the_mean_size": 248.3, "mean_absolute_difference_in_changes_between_members_as_percent_of_their_mean_size": 60.8}}}, {"quantity": "the adsorption energy, in eV", "methods_and_checks": ["Plane-wave PAW DFT on slabs in VASP 6.6.1, with no zero-point terms. A learned potential proposed the structures, r²SCAN+rVV10 converged them, and any other method is a single point on those. This sort of step hasn't been checked against measurements. Where 17 saddles from the same search were set against experiments, mostly for small molecules on silicon and metals, r²SCAN+rVV10's energy from the gas was off by 0.38 eV on average (70% of their mean size), and too low in 16. These checks, and any counts of repeated searches, are from calculations in our DFT code, another code. The quickest 26 of 28 steps that were searched afresh in both codes had the same sort of outcome, though in one a search found only a part of the path. Their r²SCAN+rVV10 barriers and other energies differed by a mean 0.018 eV (under 2%), and by at most 0.05 eV but for two reaction energies (0.13 and 0.28 eV), whose searches probably found different products. The other 2 weren't compared. RPBE has no dispersion term, so can put a state that dispersion binds, as it does a large adsorbed molecule, far too high. The methods' agreement is therefore also counted without it."], "members": [{"member": "HF", "note": "Its own record lists a doubt. Its path starts with one bond already parted, for which no saddle was located.", "r²SCAN+rVV10": -0.61, "HSE06-D3(BJ)": -0.5, "rev-vdW-DF2": -0.52, "RPBE": -0.13}, {"member": "H₂O", "note": "Its own record lists a doubt.", "r²SCAN+rVV10": -1.13, "HSE06-D3(BJ)": -1.01, "rev-vdW-DF2": -1.02, "RPBE": -0.48}, {"member": "NH₃", "note": "Its own record lists a doubt.", "r²SCAN+rVV10": -1.15, "HSE06-D3(BJ)": -1.05, "rev-vdW-DF2": -1.07, "RPBE": -0.55}], "agreement": {"margin": 0.03, "all methods but RPBE": {"on_each_member's_sign": {"agree": 3, "disagree": 0}, "on_each_pair's_order": {"agree": 2, "disagree": 0, "too_close_to_tell": 1}}, "all methods": {"on_each_member's_sign": {"agree": 3, "disagree": 0}, "on_each_pair's_order": {"agree": 2, "disagree": 0, "too_close_to_tell": 1}}, "HSE06-D3(BJ) against r²SCAN+rVV10": {"on_each_member's_sign": {"agree": 3, "disagree": 0}, "on_each_pair's_order": {"agree": 2, "disagree": 0, "too_close_to_tell": 1}, "mean_difference": 0.11, "mean_absolute_difference_as_percent_of_the_mean_size": 11.4, "mean_absolute_difference_in_changes_between_members_as_percent_of_their_mean_size": 3.7}, "rev-vdW-DF2 against r²SCAN+rVV10": {"on_each_member's_sign": {"agree": 3, "disagree": 0}, "on_each_pair's_order": {"agree": 2, "disagree": 0, "too_close_to_tell": 1}, "mean_difference": 0.0933, "mean_absolute_difference_as_percent_of_the_mean_size": 9.7, "mean_absolute_difference_in_changes_between_members_as_percent_of_their_mean_size": 5.6}, "RPBE against r²SCAN+rVV10": {"on_each_member's_sign": {"agree": 3, "disagree": 0}, "on_each_pair's_order": {"agree": 2, "disagree": 0, "too_close_to_tell": 1}, "mean_difference": 0.577, "mean_absolute_difference_as_percent_of_the_mean_size": 59.9, "mean_absolute_difference_in_changes_between_members_as_percent_of_their_mean_size": 31.5}}}, {"quantity": "the reaction energy, in eV", "methods_and_checks": ["Plane-wave PAW DFT on slabs in VASP 6.6.1, with no zero-point terms. A learned potential proposed the structures, r²SCAN+rVV10 converged them, and any other method is a single point on those. This sort of step hasn't been checked against measurements. Where 17 saddles from the same search were set against experiments, mostly for small molecules on silicon and metals, r²SCAN+rVV10's energy from the gas was off by 0.38 eV on average (70% of their mean size), and too low in 16. These checks, and any counts of repeated searches, are from calculations in our DFT code, another code. The quickest 26 of 28 steps that were searched afresh in both codes had the same sort of outcome, though in one a search found only a part of the path. Their r²SCAN+rVV10 barriers and other energies differed by a mean 0.018 eV (under 2%), and by at most 0.05 eV but for two reaction energies (0.13 and 0.28 eV), whose searches probably found different products. The other 2 weren't compared. RPBE has no dispersion term, so can put a state that dispersion binds, as it does a large adsorbed molecule, far too high. The methods' agreement is therefore also counted without it. A relay comes back unchanged, so it can't change this energy. Any differences here only show which forms of the surface and the product each case's search found."], "members": [{"member": "HF", "note": "Its own record lists a doubt.", "r²SCAN+rVV10": -1.71, "HSE06-D3(BJ)": -1.56, "rev-vdW-DF2": -1.66, "RPBE": -1.94}, {"member": "H₂O", "note": "Its own record lists a doubt.", "r²SCAN+rVV10": -1.71, "HSE06-D3(BJ)": -1.55, "rev-vdW-DF2": -1.66, "RPBE": -1.95}, {"member": "NH₃", "note": "Its own record lists a doubt.", "r²SCAN+rVV10": -1.71, "HSE06-D3(BJ)": -1.55, "rev-vdW-DF2": -1.66, "RPBE": -1.95}, {"member": "none", "note": "Its own record lists a doubt. It's to the lowest product found. The path's own is -1.65 eV in r²SCAN+rVV10.", "r²SCAN+rVV10": -1.71, "HSE06-D3(BJ)": -1.56, "rev-vdW-DF2": -1.66, "RPBE": -1.95}], "agreement": {"margin": 0.03, "all methods but RPBE": {"on_each_member's_sign": {"agree": 4, "disagree": 0}, "on_each_pair's_order": {"agree": 0, "disagree": 0, "too_close_to_tell": 6}}, "all methods": {"on_each_member's_sign": {"agree": 4, "disagree": 0}, "on_each_pair's_order": {"agree": 0, "disagree": 0, "too_close_to_tell": 6}}, "HSE06-D3(BJ) against r²SCAN+rVV10": {"on_each_member's_sign": {"agree": 4, "disagree": 0}, "on_each_pair's_order": {"agree": 0, "disagree": 0, "too_close_to_tell": 6}, "mean_difference": 0.155, "mean_absolute_difference_as_percent_of_the_mean_size": 9.1, "mean_absolute_difference_in_changes_between_members_as_percent_of_their_mean_size": null}, "rev-vdW-DF2 against r²SCAN+rVV10": {"on_each_member's_sign": {"agree": 4, "disagree": 0}, "on_each_pair's_order": {"agree": 0, "disagree": 0, "too_close_to_tell": 6}, "mean_difference": 0.05, "mean_absolute_difference_as_percent_of_the_mean_size": 2.9, "mean_absolute_difference_in_changes_between_members_as_percent_of_their_mean_size": null}, "RPBE against r²SCAN+rVV10": {"on_each_member's_sign": {"agree": 4, "disagree": 0}, "on_each_pair's_order": {"agree": 0, "disagree": 0, "too_close_to_tell": 6}, "mean_difference": -0.237, "mean_absolute_difference_as_percent_of_the_mean_size": 13.9, "mean_absolute_difference_in_changes_between_members_as_percent_of_their_mean_size": null}}}]}